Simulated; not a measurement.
{"formula": "Mg4RhPdGe2", "space_group": "P-6m2", "property": "optical response and colour of a metal", "method": {"name": "r²SCAN", "program": "dft", "known_error": "In our tests on 21 metals, its reflectance near 633 nm missed the measured one by 4 percentage points in the median, but by 19 to 28 in copper, TiN and AuAl₂, and in an earlier test by 38 in VN."}, "notes": ["The spectrum is that of independent particles, without local fields or spin–orbit coupling. The free electrons' damping isn't calculated, but taken as 0.1 eV. The transitions between bands are smeared by 0.1 eV, and their lifetimes, which would smooth peaks and dips, are left out.", "A reflectance is a flat surface's at normal incidence, and the colour is that of its mirror reflection in daylight. They and ε are means over polarisations. The film is free-standing and has that mean ε, and the sunlight is AM1.5G. The sphere is far smaller than the wavelength, and a value for a range is a mean over photon energy. The dip is the lowest clear local minimum from 390 to 750 nm, and its place is only rough.", "The lowest plasmon is taken as the first energy at which ε₁ rises through zero with an ε₂ under 2, or under 5 if that zero is sharp. The strongest peak of energy loss can lie far higher. Over 8 eV ε₁ often grazes zero, so the plasmon can be many eV wide, and another zero could have counted. Its energy hasn't been tested against measurement."], "structure": {"cell": {"a": 4.323, "c": 8.66}, "sites": [["Mg", "2g", 0, 0, 0.3313], ["Mg", "2h", "1/3", "2/3", 0.1622], ["Rh", "1a", 0, 0, 0], ["Pd", "1d", "1/3", "2/3", 0.5], ["Ge", "1e", "2/3", "1/3", 0], ["Ge", "1f", "2/3", "1/3", 0.5]], "relaxed_in": "r²SCAN", "starting_structure": "a calculated one from the Open Quantum Materials Database"}, "values": {"unscreened_plasma_energy_of_free_electrons_eV": 4.76, "least_unscreened_plasma_energy_over_polarisations_eV": 0.89, "polarisation_of_plasmon_and_onset": "across c", "lowest_plasmon_eV": 14.66, "interband_onset_eV": null, "reflectance_percent": {"450 nm": 47, "550 nm": 54, "633 nm": 56, "650 nm": 56}, "permittivity_at_633_nm": {"ε1": -0.62, "ε2": 20}, "dip_in_reflectance": {"wavelength_nm": 390, "reflectance_percent": 42}, "interband_ε2": {"0.5 eV": 15, "0.75 eV": 25, "1 eV": 17, "1.25 eV": 14, "1.5 eV": 14, "2 eV": 19, "3 eV": 11, "5 eV": 7.3}, "plasmonic_quality_−ε1/ε2_at_633_nm": 0.03, "colour_CIELAB": {"L*": 78, "a*": -1, "b*": 6, "C*": 6}, "sunlight_absorbed_by_an_opaque_piece_percent": 44, "daylight_through_a_10_nm_film_percent": 29, "width_of_hyperbolic_range_eV": 0.3, "absorption_of_a_small_sphere_in_water_um2_per_um3": {"400 to 700 nm": 17, "700 to 1350 nm": 5.2}, "mean_interband_ε2_from_800_to_2500_nm": 18}, "ground_state": {"method": "r²SCAN", "program": "dft", "energy_above_hull_meV_per_atom": 46, "magnetic_order": "none"}, "notes_on_the_results": {"notes": ["The free electrons' plasma energy is 4.76 eV (5.8 across c and 0.9 along c). The plasmon is given for light polarised across c, where the crystal conducts best. That polarisation's ε₁ first rises through zero at 1.63 eV, but with an ε₂ of 19 that is too damped to count as a plasmon. The lowest zero that is sharp, or has little loss, is the plasmon at 14.66 eV.", "Up to 8 eV, the mean ε₂ of the transitions between bands has local peaks of 29 at 0.7 eV and 21 at 1.8 eV. For light polarised across c, the ε₂ of the transitions between bands is already over 1 at 0.3 eV, the lowest energy that is looked at, so no onset is given. A clear window, in which it stays under 1 just above the plasmon, is looked for only where the plasmon lies under 5 eV.", "At 633 nm, by axis, ε is −5.9 + 22i across c and 9.9 + 18i along c. Depending on the polarisation, it reflects 61% across c and 47% along c, a contrast of 14 points.", "The absorption of a small sphere of it in water has no strong, clear peak between 0.5 and 5 eV, but rises to 64 μm² per μm³ by 5 eV. The sphere's plasmon needs ε₁ near −3.5 and a small ε₂.", "From 0.3 eV, the lowest energy that is looked at, to 0.60 eV the crystal is hyperbolic: ε₁ is negative for one polarisation and positive for another, and in both larger in size than ε₂. The loss matters least at 0.40 eV, where ε is −160 + 62i across c and 16 + 2.1i along c. Its upper end is set by the negative ε₁, and just beyond it ε is −53 + 53i across c. The next widest such range is from 0.67 to 0.87 eV."]}, "run_times": {"this_property": ["r²SCAN single point with independent-particle optics (8 atoms, 500 k-points, 105 bands, k·p interpolation between the k-points): 66 s on 4 vCPUs (AMD EPYC)."]}}